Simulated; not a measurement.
{"material": "amorphous Sn₆₉Zn₃₁ oxide", "family": "amorphous oxide semiconductors", "design": {"base": "Sn", "second": "Zn", "second_percent": 31, "third": null, "third_percent": 0, "fourth": null, "fourth_percent": 0}, "nominal_atomic_percent": {"O": 62.83, "Sn": 25.65, "Zn": 11.52}, "method": "The learned potential PET-MAD-S 1.6 cooled 6 melts of about 101 atoms (starting temperature 3400 to 3800 K) at 75 to 83 K/ps, with its pressure corrected to DFT's, to 45% of their starting temperature, and then to 300 K in a few ps. r²SCAN+rVV10 then relaxed each glass's atoms and volume at 0 K. Springs kept the hot anions from pairing. So fast a quench leaves more disorder than a real glass has, and the composition may really crystallise or unmix. VASP then calculated the cells in r²SCAN+rVV10 at one k-point, without spin. A cell counts as relaxed if no force is over 0.15 eV/Å. A learned potential proposes how the ions follow a strain or a field, and directions in which it slides are pinned. That can leave one cell's modulus a fifth too high. The moduli are Voigt's averages, an upper bound. Neighbours are counted within 1.32 times the cation's usual distance to its three nearest anions, and their means are over the cations. The mean bond length averages each kind of bond's median. The formation energy is from the elements' crystals and molecules, whose runs had their own cutoff and k-meshes, with no correction. The electrons' responses are plain r²SCAN's. ε∞ is from our DFT code, by perturbation theory on a 3×3×3 mesh, with the cells as VASP had relaxed them. The ions' part of κ is VASP's, with Born charges from a finite field at one k-point. The spectrum is VASP's, of independent electrons on a 3×3×3 mesh, with the empty bands raised by HSE06's shift. Tauc's line is fitted where α is 30,000 to 200,000 per cm, and no gap is given where it ends well below the cells' lowest transitions. The index is at 633 nm, from our DFT code's ε∞, with that spectrum's dispersion.", "check_against_measurements": {"summary": "Against measurements on dense films and bulk glasses of oxides and oxynitrides, this method's mean error, and its root-mean-square error in a change, were: density 1% low and 5% (45 cases); Young's modulus 18% low and 21% (29 cases); index 1% high and 3% (34 cases); dielectric constant κ 3% low and 37% (76 cases); Tauc gap 13% low and 23% (31 cases, and 1 with no value). Over amorphous materials of all sorts, they were 1% high and 2% for 50 bond lengths, and 1% high and 13% for 53 coordination numbers. No formation energy or thermal conductivity was compared. Those cases had ε∞ from VASP's finite field at one k-point, so the index and κ with our DFT code's ε∞ haven't been compared with measurements.", "properties": {"density": {"bar": "met", "least_change_taken_as_resolved": "12%"}, "Young's modulus": {"bar": "missed, with an error in a change of 21% (23% among films), against a bar of 11% and 64% for predicting no change", "least_change_taken_as_resolved": "26%"}, "refractive index": {"bar": "missed, with an error in a change of 4.1% among films, against a bar of 3.5% and 19% for predicting no change", "least_change_taken_as_resolved": "7%"}, "dielectric constant κ": {"bar": "missed, with an error in a change of 37% (45% among films), against a bar of 15% and 90% for predicting no change", "least_change_taken_as_resolved": "57%"}, "mean bond length": {"bar": "missed, with an error in a change of 2.7% among films, against a bar of 2% and 22% for predicting no change", "least_change_taken_as_resolved": "4%"}, "mean coordination number": {"bar": "missed, with an error in a change of 13% (15% among films), against a bar of 10% and 69% for predicting no change", "least_change_taken_as_resolved": "17%"}}}, "density_g_per_cm3": {"mean": 6.309, "standard_error": 0.038, "cells": 6}, "youngs_modulus_gpa": {"mean": 118.132, "standard_error": 6.613, "cells": 6}, "refractive_index": {"mean": 2.119, "standard_error": 0.005, "cells": 4}, "static_dielectric_constant": {"mean": 14.658, "standard_error": 0.403, "cells": 4}, "tauc_gap_ev": {"mean": 2.244, "standard_error": 0.029, "cells": 4}, "mean_coordination": {"mean": 5.416, "standard_error": 0.042, "cells": 6}, "mean_bond_length_angstrom": {"mean": 2.048, "standard_error": 0.004, "cells": 6}, "formation_energy_ev_per_atom": {"mean": -1.709, "standard_error": 0.005, "cells": 6}, "reuss_lower_bound_on_youngs_modulus_gpa": 108.604, "neighbours": {"O": {"Sn": {"number": 2.369, "median_distance_angstrom": 2.062}, "Zn": {"number": 0.835, "median_distance_angstrom": 2.007}}, "Sn": {"O": {"number": 5.801, "median_distance_angstrom": 2.062}}, "Zn": {"O": {"number": 4.557, "median_distance_angstrom": 2.007}}}, "spectrum": {"note": "Near and below the gap it includes the defect states that so fast a quench leaves.", "photon_energy_ev": [1.2, 1.7, 2.2, 2.7, 3.2, 3.7, 4.2, 4.7, 5.2], "epsilon_2": [0.0, 0.0, 0.02, 0.108, 0.363, 0.707, 1.032, 1.308, 1.494]}, "notes_on_the_results": {"remarks": ["HSE06's highest filled and lowest empty levels at Γ, which may be a defect's, lie 2.10, 2.28, 2.00, 2.21 eV apart in the cells. It puts the six levels on each side of the gap 1.17 eV further apart, on average, than r²SCAN does.", "Tauc's line is fitted to the cells' mean r²SCAN spectrum of independent electrons, raised by that much, where α is 30,000 to 200,000 cm⁻¹. α first reaches 10,000 cm⁻¹ at 2.85 eV and 100,000 cm⁻¹ at 4.30 eV.", "The cells' own indices are 2.130, 2.121, 2.118, 2.105, and those cells' mean density is 6.286 g/cm³."]}, "run_times": ["r²SCAN response to a field in our DFT code, 4 runs (100 to 102 atoms): 31 to 37 s each on one H100."]}